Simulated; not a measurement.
{"material": "amorphous Ti₄₀La₃₇Bi₂₃ oxide", "family": "optical oxide films and glasses", "design": {"base": "Ti", "second": "Bi", "second_percent": 23, "third": "La", "third_percent": 37, "fourth": null, "fourth_percent": 0}, "nominal_atomic_percent": {"Bi": 8.52, "La": 13.7, "O": 62.96, "Ti": 14.81}, "method": "One cell of this glass, which learned potentials quenched from the melt and DFT then relaxed. One cell's values scatter about the glass's. Springs kept the hot anions from pairing. So fast a quench leaves more disorder than a real glass has, and the composition may really crystallise or unmix. VASP then calculated the cells in r²SCAN+rVV10 at one k-point, without spin. A cell counts as relaxed if no force is over 0.15 eV/Å. A learned potential proposes how the ions follow a strain or a field, and directions in which it slides are pinned. That can leave one cell's modulus a fifth too high. The moduli are Voigt's averages, an upper bound. Neighbours are counted within 1.32 times the cation's usual distance to its three nearest anions, and their means are over the cations. The mean bond length averages each kind of bond's median. The formation energy is from the elements' crystals and molecules, whose runs had their own cutoff and k-meshes, with no correction. The electrons' responses are plain r²SCAN's. The spectrum is of independent electrons on a finer mesh, with the empty bands raised by HSE06's shift. Tauc's line is fitted where α is 30,000 to 200,000 per cm, and no gap is given where it ends well below the cells' lowest transitions. The index is at 633 nm, from ε∞ in a finite field, with that spectrum's dispersion.", "check_against_measurements": {"summary": "Against measurements on dense films and bulk glasses of oxides and oxynitrides, this method's mean error, and its root-mean-square error in a change, were: density 1% low and 5% (45 cases); Young's modulus 18% low and 21% (29 cases); index 1% high and 3% (34 cases); dielectric constant κ 3% low and 37% (76 cases); Tauc gap 13% low and 23% (31 cases, and 1 with no value). Over amorphous materials of all sorts, they were 1% high and 2% for 50 bond lengths, and 1% high and 13% for 53 coordination numbers. No formation energy or thermal conductivity was compared.", "properties": {"density": {"bar": "met", "least_change_taken_as_resolved": "12%"}, "Young's modulus": {"bar": "missed, with an error in a change of 21% (23% among films), against a bar of 11% and 64% for predicting no change", "least_change_taken_as_resolved": "26%"}, "refractive index": {"bar": "missed, with an error in a change of 4.1% among films, against a bar of 3.5% and 19% for predicting no change", "least_change_taken_as_resolved": "7%"}, "dielectric constant κ": {"bar": "missed, with an error in a change of 37% (45% among films), against a bar of 15% and 90% for predicting no change", "least_change_taken_as_resolved": "57%"}, "Tauc gap": {"bar": "missed, with an error in a change of 23%, against a bar of 9% and 39% for predicting no change", "least_change_taken_as_resolved": "26%"}, "mean bond length": {"bar": "missed, with an error in a change of 2.7% among films, against a bar of 2% and 22% for predicting no change", "least_change_taken_as_resolved": "4%"}, "mean coordination number": {"bar": "missed, with an error in a change of 13% (15% among films), against a bar of 10% and 69% for predicting no change", "least_change_taken_as_resolved": "17%"}}}, "atoms_in_the_cell": {"Bi": 9, "La": 13, "O": 61, "Ti": 14}, "density_g_per_cm3": 6.209, "youngs_modulus_gpa": 67.22, "mean_coordination": 6.0, "mean_bond_length_angstrom": 2.271, "formation_energy_ev_per_atom": -3.047, "bulk_modulus_gpa": 58.564, "shear_modulus_gpa": 25.682, "failures": [], "structure_from_the_learned_potential": {"cubic_cell_side_angstrom": 11.302, "positions_angstrom": {"Bi": [[2.647, 0.28, 1.33], [10.791, 0.38, 8.592], [5.887, 10.169, 0.421], [8.841, 0.956, 1.603], [2.521, 6.597, 5.504], [4.601, 9.056, 8.541], [8.722, 6.12, 10.165], [1.452, 8.906, 10.274], [0.149, 6.321, 1.732]], "La": [[10.844, 3.306, 10.379], [8.593, 9.153, 7.938], [2.954, 0.879, 9.042], [6.675, 3.55, 4.856], [2.603, 1.702, 5.361], [4.381, 6.481, 11.032], [11.144, 4.287, 6.393], [7.424, 7.208, 2.073], [6.056, 0.387, 6.733], [10.128, 7.9, 4.884], [9.702, 1.044, 5.229], [6.59, 6.84, 6.027], [6.516, 3.357, 0.29]], "O": [[2.367, 3.353, 9.533], [0.761, 1.189, 9.97], [2.289, 4.068, 6.545], [8.758, 7.294, 6.651], [3.476, 1.671, 11.295], [4.38, 4.226, 0.388], [9.964, 2.56, 7.711], [7.618, 8.169, 4.254], [3.586, 10.847, 6.186], [5.98, 2.682, 2.509], [0.856, 10.955, 4.562], [7.467, 5.146, 3.326], [3.197, 9.547, 3.198], [2.389, 1.969, 3.026], [5.613, 8.208, 10.147], [1.976, 5.292, 11.073], [11.178, 4.376, 2.73], [5.055, 1.69, 4.768], [3.912, 5.285, 8.67], [10.299, 9.42, 9.702], [10.606, 10.412, 1.125], [5.01, 4.839, 6.012], [3.036, 10.299, 10.75], [4.58, 7.877, 5.015], [7.363, 9.763, 2.018], [1.099, 0.791, 6.986], [8.76, 3.183, 1.581], [10.777, 9.68, 6.589], [6.316, 8.745, 7.33], [9.657, 6.363, 2.932], [6.839, 2.302, 9.111], [8.083, 0.084, 8.192], [7.649, 2.045, 6.364], [9.589, 10.23, 3.754], [9.189, 7.845, 0.508], [1.611, 10.017, 8.364], [0.308, 8.589, 3.005], [2.388, 7.252, 9.284], [4.238, 2.267, 7.386], [0.501, 2.675, 4.778], [10.772, 1.265, 2.761], [0.392, 6.309, 5.528], [7.708, 4.602, 6.993], [5.679, 10.388, 4.427], [7.584, 0.793, 3.556], [5.029, 7.398, 1.888], [9.191, 3.435, 4.462], [5.287, 11.032, 8.977], [0.337, 5.021, 8.666], [9.233, 1.299, 10.417], [8.655, 4.069, 9.621], [1.166, 2.948, 0.936], [7.034, 5.74, 0.092], [8.052, 10.506, 5.734], [7.836, 10.097, 10.538], [6.712, 0.928, 0.257], [2.158, 8.742, 5.689], [10.21, 5.377, 0.152], [4.628, 0.144, 2.004], [2.609, 7.804, 0.871], [2.461, 6.51, 3.39]], "Ti": [[2.744, 3.414, 0.026], [1.997, 5.385, 9.269], [9.182, 4.406, 2.962], [11.232, 10.299, 3.018], [7.489, 10.009, 4.057], [9.452, 9.518, 11.294], [3.952, 4.07, 7.287], [3.346, 7.838, 2.471], [8.134, 3.161, 7.931], [5.695, 1.079, 3.19], [7.608, 0.734, 9.802], [1.204, 10.167, 6.445], [3.939, 9.545, 4.87], [0.684, 2.653, 2.878]]}}, "structure_relaxed_by_dft": {"cubic_cell_side_angstrom": 11.256, "positions_angstrom": {"Bi": [[2.608, 0.293, 1.302], [10.887, 0.217, 8.635], [5.842, 10.114, 0.387], [8.798, 0.966, 1.609], [2.502, 6.546, 5.47], [4.522, 9.04, 8.502], [8.725, 6.096, 10.102], [1.457, 8.85, 10.302], [0.193, 6.287, 1.736]], "La": [[10.788, 3.239, 10.344], [8.517, 9.142, 7.925], [2.982, 0.904, 9.022], [6.622, 3.538, 4.802], [2.608, 1.731, 5.369], [4.372, 6.465, 10.959], [11.053, 4.292, 6.364], [7.405, 7.16, 2.045], [6.007, 0.355, 6.684], [10.057, 7.896, 4.858], [9.628, 1.029, 5.309], [6.553, 6.831, 5.982], [6.506, 3.361, 0.242]], "O": [[2.318, 3.336, 9.502], [0.818, 1.096, 10.071], [2.283, 4.11, 6.561], [8.7, 7.286, 6.65], [3.499, 1.687, 11.244], [4.355, 4.231, 0.405], [9.883, 2.587, 7.602], [7.58, 8.133, 4.222], [3.558, 10.811, 6.175], [5.965, 2.676, 2.469], [0.889, 10.924, 4.584], [7.428, 5.118, 3.282], [3.149, 9.522, 3.168], [2.383, 1.902, 3.022], [5.627, 8.166, 10.041], [1.938, 5.273, 11.028], [11.144, 4.35, 2.743], [5.02, 1.697, 4.73], [3.928, 5.244, 8.693], [10.261, 9.313, 9.693], [10.58, 10.365, 1.123], [4.979, 4.855, 5.974], [3.111, 10.207, 10.696], [4.521, 7.818, 4.852], [7.379, 9.713, 1.98], [1.11, 0.814, 7.002], [8.725, 3.172, 1.543], [10.724, 9.686, 6.557], [6.218, 8.77, 7.225], [9.627, 6.336, 2.943], [6.794, 2.29, 9.084], [8.101, 0.131, 8.123], [7.576, 2.039, 6.319], [9.563, 10.182, 3.75], [9.173, 7.792, 0.521], [1.509, 10.032, 8.402], [0.317, 8.564, 3.009], [2.387, 7.225, 9.242], [4.235, 2.276, 7.355], [0.518, 2.681, 4.782], [10.729, 1.229, 2.795], [0.371, 6.311, 5.484], [7.667, 4.603, 6.951], [5.642, 10.344, 4.377], [7.55, 0.789, 3.532], [5.034, 7.395, 1.855], [9.149, 3.427, 4.456], [5.289, 11.002, 8.963], [0.286, 5.015, 8.652], [9.2, 1.29, 10.399], [8.604, 4.028, 9.595], [1.175, 2.923, 0.963], [6.985, 5.741, 0.049], [8.007, 10.456, 5.703], [7.805, 10.04, 10.441], [6.721, 0.908, 0.271], [2.172, 8.707, 5.694], [10.178, 5.319, 0.177], [4.609, 0.126, 1.965], [2.605, 7.762, 0.892], [2.446, 6.419, 3.343]], "Ti": [[2.726, 3.423, 0.048], [1.967, 5.346, 9.22], [9.147, 4.389, 2.948], [11.194, 10.275, 3.002], [7.453, 9.973, 4.007], [9.392, 9.472, 0.019], [3.962, 4.08, 7.277], [3.367, 7.784, 2.49], [8.088, 3.148, 7.876], [5.661, 1.077, 3.15], [7.588, 0.732, 9.747], [1.205, 10.164, 6.357], [3.907, 9.509, 4.823], [0.676, 2.619, 2.901]]}}, "run_times": ["melt and quench on the learned potential PET-MAD-S 1.6 (with VASP's single points, to correct its pressure), 6 runs (97 to 100 atoms): 8,419 to 10,583 s each on 4 vCPUs (AMD EPYC).", "r²SCAN+rVV10 relaxation in VASP, 6 runs (97 to 100 atoms): 936 to 4,599 s each on 16 vCPUs (AMD EPYC).", "r²SCAN response to a field in VASP, 4 runs (97 to 100 atoms): 1,529 to 4,785 s each on 16 vCPUs (AMD EPYC, Intel Xeon).", "r²SCAN response to a field in VASP (again, by damped steps, as the Born charges had missed their sum rule), 4 runs (97 to 100 atoms): 3,571 to 5,209 s each on 16 vCPUs (AMD EPYC, Intel Xeon).", "r²SCAN+rVV10 force constants in VASP, 4 runs (97 to 100 atoms): 801 to 1,368 s each on 16 vCPUs (AMD EPYC, Intel Xeon).", "r²SCAN+rVV10 elastic constants in VASP, 6 runs (97 to 100 atoms): 1,272 to 2,130 s each on 16 vCPUs (AMD EPYC, Intel Xeon).", "HSE06 levels in VASP, 4 runs (97 to 100 atoms): 416 to 481 s each on 16 vCPUs (AMD EPYC, Intel Xeon).", "r²SCAN optical spectrum in VASP, 4 runs (97 to 100 atoms): 1,176 to 1,483 s each on 16 vCPUs (AMD EPYC, Intel Xeon)."]}